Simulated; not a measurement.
{"formula": "BeBr2", "space_group": "Ibam", "property": "band gap", "method": {"name": "HSE06, without phonons or spin–orbit coupling, but for the values that name the coupling", "program": "dft"}, "notes": ["HSE06's band edges were sought on its k-mesh, at points where the ground state's bands lie at or near their edges, and where its own levels pointed to a narrower gap. So a place that symmetry doesn't fix is usually taken from those bands, and is only rough.", "Coordinates of k are in the reciprocal axes of the conventional cell."], "caution": "The crystal's structure or ground state is in some doubt; see the notes after the results.", "values": {"band_gap_eV": 6.54, "gap_type": "indirect", "valence_top_at": "near k = (0.53, 0, 0)", "conduction_bottom_at": "Γ", "least_direct_gap_eV": 6.66, "least_direct_gap_at": "Γ", "band_gap_with_spin_orbit_eV": 6.53}, "structure": {"cell": {"a": 5.492, "b": 10.362, "c": 5.52}, "sites": [["Be", "4a", 0, 0, 0.25], ["Br", "8j", 0.2185, 0.1162, 0]], "relaxed_in": "r²SCAN+rVV10", "starting_structure": "a measured one from the Crystallography Open Database"}, "ground_state": {"method": "r²SCAN+rVV10", "program": "dft", "energy_above_hull_meV_per_atom": 0, "band_gap_eV": 5.84, "magnetic_order": "none"}, "notes_on_the_results": {"notes": ["The gap with spin–orbit coupling is HSE06's, less the 0.01 eV that the coupling takes from the gap in r²SCAN on this structure.", "In r²SCAN the coupling makes the gap direct.", "The remaining notes are on the crystal's structure and ground state.", "Learned potentials relaxed some other structures of this formula and put them higher, and DFT didn't calculate them, so one may still be lower."], "on_the_method": {"known_error": "In our tests on 19 halides to which it gave over 6 eV, HSE06 was 2 eV narrower than the measured gap on average."}}, "run_times": {"this_property": ["HSE06 single point with band energies (6 atoms, 32 k-points, bands at 6 k-points): 9 s on 16 vCPUs (AMD EPYC).", "r²SCAN single point, 2 runs (6 atoms): 5 s (72 k-points) and 6 s (245 k-points) on 4 vCPUs (AMD EPYC).", "r²SCAN single point with band energies, 2 runs (6 atoms, 72 k-points): 5 s (bands at 12 k-points) and 7 s (bands at 81 k-points) on 4 vCPUs (AMD EPYC).", "r²SCAN+SOC single point with band energies (6 atoms, 72 k-points, with a search for the band edges over many further k-points): 5 s on 16 vCPUs (AMD EPYC).", "Together these used 5.3 vCPU-minutes.", "Of these, the runs added for a study of the band edges with spin–orbit coupling (methods run: r²SCAN, r²SCAN+SOC) used 2.9 vCPU-minutes.", "A calculation may also rest on runs that weren't added for it."]}}